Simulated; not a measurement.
{"formula": "PdIrF6", "space_group": "P-31c", "property": "effective masses", "method": {"name": "r²SCAN without spin–orbit coupling or phonons, as the bare bands' conductivity masses, averaged over each edge's carriers at 300 K", "program": "The DFT code and BoltzTraP2 26.3.1"}, "notes": ["A carrier's mass is the harmonic mean over directions.", "The distance to the next band is the least at one k-point, among the states within 0.1 eV of the edge.", "The masses are averaged over magnetic domains.", "Spin–orbit coupling on its heavy atoms can change the masses markedly.", "The moments are held in their order, which a real crystal may have lost at 300 K. Another order, even of nearly the same energy, can halve or double a heavy mass.", "Values are capped at 50 mₑ. A heavier mass is only rough, and the interpolation's noise can make it far too light.", "The remaining notes are on the crystal's structure and ground state.", "The ground state's band edges weren't searched for again with spin–orbit coupling, so its gap with that may be too wide. The ground state's two gaps alone don't show whether spin–orbit coupling has inverted the bands.", "With spin–orbit coupling a gap in r²SCAN is usually too narrow, unless the bands are inverted, so it needn't be nearer the real one than the gap without.", "The magnetic orders were compared without spin–orbit coupling, which is strong on Ir, and can change which is lowest.", "r²SCAN can choose the wrong magnetic order, or give one to a crystal that really has none."], "caution": "Some of these results are doubtful; see the notes after them.", "structure": {"cell": {"a": 4.992, "c": 9.583}, "sites": [["Pd", "2c", "1/3", "2/3", 0.25], ["Ir", "2b", 0, 0, 0], ["F", "12i", 0.0177, 0.3242, 0.6184]], "relaxed_in": "r²SCAN", "starting_structure": "a calculated one from the Alexandria database"}, "values": {"electron_mass_mₑ": 22, "electron_masses_by_direction_mₑ": {"in the ab plane": "over 50", "along c": 9.0}, "electron_density_of_states_mass_mₑ": 12, "effective_density_of_conduction_states_at_300_K_per_cm3": 9.9e+20, "distance_to_the_next_conduction_band_of_its_spin_eV": 0.0, "hole_mass_mₑ": 8.7, "hole_masses_by_direction_mₑ": {"in the ab plane": 9.7, "along c": 7.2}, "hole_density_of_states_mass_mₑ": 9.6, "effective_density_of_valence_states_at_300_K_per_cm3": 7.4e+20, "distance_to_the_next_valence_band_of_its_spin_eV": 0.0}, "ground_state": {"method": "r²SCAN", "program": "dft", "energy_above_hull_meV_per_atom": 5, "magnetic_order": "antiferromagnetic", "kind_of_order_is_decided_in_this_method": false}, "notes_on_the_results": {"notes": ["Electrons: 71 mₑ in the ab plane and 8.99 along c, with a harmonic mean of 21.5. Their density-of-states mass, with all bands and valleys, is 11.6 mₑ. At the edge's own wavevector, the next band of its spin lies 0.13 eV higher. Among the states within 0.1 eV of the edge, that vertical distance falls to zero.", "The gap of these bands, 0.42 eV, is well under HSE06's, 2.00, so their edges may be other states than the real ones, or have other shapes.", "The magnetic cell is twice as large as the crystal's primitive cell. That folds the bands, so the next band can be the same one, brought from another wavevector.", "The remaining notes are on the crystal's structure and ground state.", "The crystal lies 5 meV per atom above another structure of this formula, one from OQMD in space group R-3.", "The magnetic order is undecided, since a last start reached a state below the one that is given, and no other orders were tried there.", "Relaxed from the opposed order's symmetrised structure, with the net moment held at 6 μB in the primitive cell, the crystal reaches a state with parallel spins that lies 6.0 meV per Pd or Ir atom below the state that is given, with a gap of about 0.5 eV.", "In its magnetic order, a distortion strains the crystal by up to 0.6% and shifts atoms by up to 0.03 Å, which is averaged out in the structure that is given.", "Without a U, the gap in r²SCAN of a compound with moments on an open d shell can be several times too narrow."], "on_the_method": {"known_error": "We have no test on magnets or on bands as narrow as its electrons' and holes', whose masses depend strongly on the functional, and whose real carriers often hop as small polarons."}}, "run_times": {"this_property": ["r²SCAN single point with band energies, 5 runs (32 atoms, 90 k-points, spin-polarised): from 42 s (bands at 48 k-points) to 2.1 min (bands at 320 k-points) on 16 vCPUs (AMD EPYC), summing to 6.9 min.", "BoltzTraP2, band interpolation and Boltzmann transport (32 atoms, 20 bands, 370 irreducible k-points): 10 s on 4 vCPUs (AMD EPYC).", "Together these used 1.9 vCPU-hours."]}}